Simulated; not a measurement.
{"formula": "SrAu2Sn", "space_group": "P6_3/mmc", "property": "relaxed structure and formation energy", "method": {"name": "r²SCAN", "program": "dft", "known_error": "On alloys and other crystals with few anions or none in our tests, it missed measured formation enthalpies by 0.05 eV per atom and volumes by 1.5% on average. Its competing phases and elements may have used any of our builds. Put on one zero, their energies agreed within 0.13 meV per atom in nine of ten, but about one magnetic run in fifty ended in another state."}, "notes": ["A learned potential took the relaxation's first steps, and DFT finished it. No distortion of lower symmetry was looked for, except any that an order of spins or orbitals brings, so the crystal may be unstable against one.", "The values with spin–orbit coupling rest on a further run, with no atom moved. All the others leave it out.", "The hull is built from a list of measured and predicted phases of these elements, in the same method. Most of those were relaxed by a learned potential and then loosely by DFT, which in a few left the potential's cell as it was.", "In our tests the cohesive energies of 22 transition metals missed by 0.4 eV per atom on average, and a compound carries its elements' errors in proportion.", "The states at the Fermi level are averaged over about 0.1 eV.", "The formation energy is relative to fcc Sr (ferromagnetic in r²SCAN, unlike the real metal; the moments lower that metal by about 8 meV per Sr atom), fcc Au and grey Sn.", "r²SCAN puts grey tin, the reference for Sn, about 0.1 eV per atom too far below white tin, the metal (against the real difference in Mehl et al., arXiv:2010.07168). So a metal's formation energy can be about 0.1 eV too high for each Sn atom, as our fit to measured intermetallics also finds, with a wide scatter. That changes its energy above the hull only where elemental Sn is a competing phase."], "values": {"formation_energy_eV_per_atom": -0.604, "energy_above_hull_meV_per_atom": 59, "cohesive_energy_eV_per_atom": 3.58, "band_gap_eV": 0.0, "states_at_fermi_level_per_eV_per_atom": 0.42, "unenhanced_sommerfeld_coefficient_mJ_per_K2_per_mol_of_atoms": 1.0, "density_g_per_cm3": 9.88, "volume_Å3_per_atom": 25.21, "magnetic_order": "none", "formation_energy_with_spin_orbit_eV_per_atom": -0.598, "band_gap_with_spin_orbit_eV": 0.0, "states_at_fermi_level_with_spin_orbit_per_eV_per_atom": 0.44, "dimensions_of_bonding": 3, "is_polar": false, "nearest_neighbours_Å": {"Au–Sn": 2.84, "Sr–Au": 3.27}, "neighbours": {"Sr": "8 Au (6 at 3.27 and 2 at 3.42 Å) and 6 Sn at 3.78 Å", "Au": "3 Sn at 2.84 Å, 4 Au (3 at 3.17 and 1 at 3.60 Å) and 4 Sr (3 at 3.27 and 1 at 3.42 Å)", "Sn": "6 Au at 2.84 Å and 6 Sr at 3.78 Å [distorted icosahedron]"}, "lowest_mixture_of_other_formulas": [{"formula": "SrAu2Sn2", "space_group": "P4/nmm", "share_of_atoms": 0.625, "formation_energy_eV_per_atom": -0.585, "structure_is_from": "the Materials Project"}, {"formula": "SrAu2", "space_group": "Imma", "share_of_atoms": 0.375, "formation_energy_eV_per_atom": -0.793, "structure_is_from": "the Materials Project"}], "energy_above_that_mixture_meV_per_atom": 59}, "structure": {"cell": {"a": 4.721, "c": 10.452}, "sites": [["Sr", "2c", "1/3", "2/3", 0.25], ["Au", "4f", "1/3", "2/3", 0.5777], ["Sn", "2a", 0, 0, 0]], "relaxed_in": "r²SCAN", "before_relaxation": {"source": "a calculated one from the Alexandria database", "space_group": "P6_3/mmc", "cell": {"a": 4.862, "c": 9.894}, "sites": [["Sr", "2c", "1/3", "2/3", 0.25], ["Au", "4f", "1/3", "2/3", 0.5868], ["Sn", "2a", 0, 0, 0]]}}, "notes_on_the_results": {"notes": ["Another structure of this formula, one from Alexandria in space group Pnma, lies 29 meV per atom below the crystal. That structure has a formation energy of −0.633 eV per atom and 25.1 Å³ per atom, and is listed with 16 atoms in its primitive cell. On its own mesh of k-points, that structure's gap is zero in r²SCAN.", "No lower state came from starting with parallel or opposed spins."]}, "run_times": {"relaxation_and_ground_state": ["The learned potential PET-MAD, first guess at the structure, which DFT may not use (8 atoms): 10 s on 4 vCPUs (AMD EPYC).", "r²SCAN single point, 8 runs: from 6 s (8 atoms, 75 k-points, spin-polarised) to 33 s (16 atoms, 128 k-points, spin-polarised, light settings) on 4 vCPUs (AMD EPYC), summing to 91 s.", "r²SCAN single point, 2 runs (16 atoms, 128 k-points, spin-polarised, light settings): 17 to 21 s each on 16 vCPUs (AMD EPYC).", "r²SCAN relaxation (8 atoms, 256 k-points, 6 steps): 16 s on 4 vCPUs (AMD EPYC).", "r²SCAN single point with band energies (8 atoms, 324 k-points, bands at 114 k-points): 18 s on 4 vCPUs (AMD EPYC).", "r²SCAN single point with density of states (8 atoms, 108 k-points, 864-point k-mesh for the density of states): 10 s on 4 vCPUs (AMD EPYC).", "r²SCAN+SOC single point with density of states (8 atoms, 108 k-points, 864-point k-mesh for the density of states): 19 s on 16 vCPUs (AMD EPYC).", "Together these used 25 vCPU-minutes."]}}